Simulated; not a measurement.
{"formula": "La2YZnO", "space_group": "P4/mmm", "property": "optical response and colour of a metal", "method": {"name": "r²SCAN", "program": "dft", "known_error": "In our tests on 21 metals, its reflectance near 633 nm missed the measured one by 4 percentage points in the median, but by 19 to 28 in copper, TiN and AuAl₂, and in an earlier test by 38 in VN."}, "notes": ["The spectrum is that of independent particles, without local fields or spin–orbit coupling. The free electrons' damping isn't calculated, but taken as 0.1 eV. The transitions between bands are smeared by 0.1 eV, and their lifetimes, which would smooth peaks and dips, are left out.", "A reflectance is a flat surface's at normal incidence, and the colour is that of its mirror reflection in daylight. They and ε are means over polarisations. The film is free-standing and has that mean ε, and the sunlight is AM1.5G. The sphere is far smaller than the wavelength, and a value for a range is a mean over photon energy.", "r²SCAN misplaces the f levels of La, so the transitions from or to them are unreliable.", "The lowest plasmon is taken as the first energy at which ε₁ rises through zero with an ε₂ under 2, or under 5 if that zero is sharp. The strongest peak of energy loss can lie far higher. Over 8 eV ε₁ often grazes zero, so the plasmon can be many eV wide, and another zero could have counted. Its energy hasn't been tested against measurement."], "structure": {"cell": {"a": 5.06, "c": 4.676}, "sites": [["La", "2e", 0, 0.5, 0.5], ["Y", "1a", 0, 0, 0], ["Zn", "1c", 0.5, 0.5, 0], ["O", "1b", 0, 0, 0.5]], "relaxed_in": "r²SCAN", "starting_structure": "a calculated one from the Alexandria database"}, "values": {"unscreened_plasma_energy_of_free_electrons_eV": 4.09, "least_unscreened_plasma_energy_over_polarisations_eV": 4.0, "polarisation_of_plasmon_and_onset": "none, as they are those of the mean ε", "lowest_plasmon_eV": 8.25, "interband_onset_eV": null, "reflectance_percent": {"450 nm": 59, "550 nm": 64, "633 nm": 62, "650 nm": 61}, "permittivity_at_633_nm": {"ε1": -6.6, "ε2": 23}, "interband_ε2": {"0.5 eV": 24, "0.75 eV": 28, "1 eV": 26, "1.25 eV": 24, "1.5 eV": 23, "2 eV": 21, "3 eV": 6.6, "5 eV": 5.7}, "plasmonic_quality_−ε1/ε2_at_633_nm": 0.29, "colour_CIELAB": {"L*": 83, "a*": -2, "b*": 3, "C*": 4}, "sunlight_absorbed_by_an_opaque_piece_percent": 40, "daylight_through_a_10_nm_film_percent": 25, "width_of_hyperbolic_range_eV": 0.0, "absorption_of_a_small_sphere_in_water_um2_per_um3": {"400 to 700 nm": 23, "700 to 1350 nm": 5.6}, "mean_interband_ε2_from_800_to_2500_nm": 25}, "ground_state": {"method": "r²SCAN", "program": "dft", "energy_above_hull_meV_per_atom": 106, "magnetic_order": "none"}, "notes_on_the_results": {"notes": ["The free electrons' plasma energy is 4.09 eV (4.1 across c and 4.0 along c). The mean ε₁ first rises through zero at 1.29 eV, but with an ε₂ of 24 that is too damped to count as a plasmon. The lowest zero that is sharp, or has little loss, is the plasmon at 8.25 eV. By axis, the lowest plasmons are: 7.85 eV (a zero at 1.48 eV is too damped) across c and 3.50 eV (a zero at 1.02 eV is too damped) along c.", "Up to 8 eV, the mean ε₂ of the transitions between bands has a local peak of 6.7 at 4.1 eV. It is already over 1 at 0.3 eV, the lowest energy that is looked at, so no onset is given. A clear window, in which it stays under 1 just above the plasmon, is looked for only where the plasmon lies under 5 eV.", "Between 0.5 and 5 eV, a small sphere of it in water absorbs with its most prominent peak at 3.42 eV, where its cross-section for each volume is 75 μm² per μm³ and ε is −2.8 + 4.5i for the polarisation that absorbs most. The sphere's plasmon needs ε₁ near −3.5 and a small ε₂.", "From 4.57 eV to 5.19 eV, ε₁ is negative for one polarisation and positive for another, and that is the widest of several such stretches. But to count as hyperbolic it has to be larger in size than ε₂ in both, and no such range is 0.05 eV wide. Within that stretch it comes nearest at 5.02 eV, where ε is −0.77 + 5.5i across c and 0.85 + 6.0i along c."]}, "run_times": {"this_property": ["r²SCAN single point with independent-particle optics (5 atoms, 490 k-points, 245-point k-mesh for the optics, 90 bands, k·p interpolation between the k-points): 45 s on 4 vCPUs (Intel Xeon)."]}}